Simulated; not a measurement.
{"formula": "NiV3O8", "space_group": "C2", "property": "lattice thermal conductivity", "of": {"temperature_K": 600}, "method": {"name": "the phonons' Boltzmann equation by relaxation times, with three-phonon and isotope scattering but none by spins, and wave-like tunnelling between branches, on forces from r²SCAN+U", "program": "The DFT code and phono3py 4.13, with our own scripts for the force constants", "known_error": "In our tests near 300 K, some in PBEsol, crystals that were too anharmonic for this method or had imaginary modes came out at 0.3 to 4 times the measured value."}, "notes": ["The crystal is taken as perfectly ordered, and any mixing of its elements on one kind of site, as in a solid solution, would usually lower the conductivity, and greatly if their masses differ widely.", "The forces are those of the antiferromagnetic state that was calculated, at 0 K. Heat that the spins carry is left out, and so is their scattering of phonons. That scattering would lower the lattice's part, above all where the spins are disordered. In our test at 300 K, MnF₂, MnO and MnTe, and NiO and Fe₂O₃ with a U, came out at 0.7 to 1.4 times their measured conductivities, but Cr₂O₃ at 3.4 times.", "An element's sites are numbered in the order in which the structure lists them.", "Wavevectors q are in the reciprocal axes of the conventional cell.", "The remaining notes are on the crystal's structure and ground state.", "In our tests on oxides, the gap in r²SCAN with a U missed measured ones by 0.5 eV on average, and was about as often too wide as too narrow.", "r²SCAN+U can choose the wrong magnetic order, or give one to a crystal that really has none."], "caution": "Some of these results are doubtful; see the notes after them.", "values": {"conductivity_W_per_m_K": null}, "structure": {"cell": {"a": 8.132, "b": 7.558, "c": 7.542, "beta": 92.91}, "sites": [["Ni", "2a", 0, 0, 0], ["V", "2b", 0, 0.6321, 0.5], ["V", "4c", 0.1935, 0.327, 0.2481], ["O", "4c", 0.0666, 0.4998, 0.3257], ["O", "4c", 0.0772, 0.1556, 0.1871], ["O", "4c", 0.1679, 0.7672, 0.5732], ["O", "4c", 0.1999, 0.9001, 0.9188]], "relaxed_in": "r²SCAN+U (U = 2.4 eV on Ni and 1 eV on V)", "starting_structure": "a calculated one from the Alexandria database"}, "ground_state": {"method": "r²SCAN+U", "program": "dft", "energy_above_hull_meV_per_atom": 117, "magnetic_order": "antiferromagnetic"}, "notes_on_the_results": {"notes": ["The conductivity isn't settled, since the fitted force constants give imaginary phonons, among them one of 28i cm⁻¹ at q = (0, 1/2, 0) (in the Brillouin zone of C2), with 63% of its kinetic energy on O (28% on O1 and 15% on O2), 26% on V (16% on V2 and 10% on V1) and 11% on Ni, so the crystal may be unstable at 0 K in this method, though the error from the fit or the k-points can be as large in a soft mode.", "With the imaginary modes simply left out, phono3py gives 2.7 W/(m K) at 600 K, as a mean over directions, with principal values from 2.3 to 3.2. That is by relaxation times and tunnelling, and without four-phonon scattering. It may be far off, and counts as no value. In our test in DFT, five real crystals with modes of up to 110i cm⁻¹ came out at 0.3 to 1.9 times their measured conductivities.", "Its harmonic spectrum, by frozen waves, leaves it unsettled whether any mode is imaginary. The lowest came out at 8i cm⁻¹ at the zone-boundary point q = (1, 0, 0).", "The remaining notes are on the crystal's structure and ground state.", "Another structure of this formula, one from the Materials Project in space group Cm, lies 57 meV per atom below the crystal.", "In rougher runs, whose k-points may differ, another magnetic order lies only 2.9 meV per magnetic atom above the one that is given, and has a gap in r²SCAN+U that is about 0.4 eV narrower."]}, "run_times": {"this_property": ["Drawing of randomly displaced supercells: 3 s on 4 vCPUs (AMD EPYC).", "r²SCAN+U single point, 74 runs (spin-polarised): from 36 s (72 atoms, 4 k-points) to 5.8 min (120 atoms, 3 k-points) on 16 vCPUs (AMD EPYC), summing to 2.4 h.", "PBEsol+U single point, 4 runs (24 atoms, spin-polarised): from 13 s (12 k-points, light settings) to 22 s (3×3×3 k-mesh) on 4 vCPUs (AMD EPYC), summing to 71 s.", "PBEsol+U single point, 2 runs (24 atoms, spin-polarised): 28 s (96 k-points) and 29 s (90 k-points) on 16 vCPUs (AMD EPYC).", "PBEsol+U search for the lowest filling of the orbitals, 2 runs (24 atoms, spin-polarised, light settings): 18 s (6 k-points) and 99 s (8 k-points) on 4 vCPUs (AMD EPYC).", "PBEsol+U relaxation, 2 runs (24 atoms, spin-polarised): 22 s (36 k-points, 2 steps) and 36 s (48 k-points, 9 steps) on 16 vCPUs (AMD EPYC).", "PBEsol+U single point with band energies, 3 runs (24 atoms, 90 k-points, spin-polarised): from 41 s (bands at 11 k-points) to 66 s (bands at 97 k-points) on 16 vCPUs (AMD EPYC), summing to 2.6 min.", "PBEsol+U DFPT permittivity and Born charges with their ground state (24 atoms, 48 k-points, 6×6×6 k-mesh for the field's response in a reduced basis, spin-polarised): 14 min on 16 vCPUs (AMD EPYC).", "phono3py, harmonic phonons, after a fit of force constants to given forces (12 atoms, 686 q-points): 3.0 min on 16 vCPUs (AMD EPYC).", "phono3py, phonon Boltzmann transport by relaxation times with three-phonon scattering, after a fit of force constants to given forces (12 atoms, 686 q-points): 5.6 min on 16 vCPUs (AMD EPYC).", "Together these used 46 vCPU-hours."]}}